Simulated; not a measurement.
{"material": "amorphous SiO₂/largely crystalline HfO₂ with an oxide layer of 75% Na and 25% Dy", "family": "dipole layers between amorphous silica and largely crystalline hafnia", "design": {"dopant": "Na", "codopant": "Dy", "share": 25}, "added_cations_1e14_per_cm2": {"Dy": 1.81, "Na": 5.44}, "method": "Learned potentials made this structure. NEP89 quenched the two films, and PET-MAD relaxed them, and then, with every mass set to 25 u, melted the middle of the stack at 5000 K, held it at 3200 K for 4.5 ps, cooled it to 1400 K in 9 ps and then to 100 K, and relaxed it. r²SCAN in our DFT code at 500 eV (PAW, Γ point, dipole correction) then relaxed it for up to 12 steps, towards 0.12 eV/Å. Atoms tagged 0 stayed where the potentials put them, and those tagged 2 moved as one body. The undoped stacks' and crystalline oxides' values were calculated beforehand in our DFT code, with the same PAW files. A threshold shift is the vacuum step of a blank, which is the same stack with a layer of HfO₂, less this stack's. The learned potential is poor for open 4f shells, so it melted Y in place of Dy, and only the DFT relaxation tells the two apart. There Dy is trivalent, with its 4f electrons held in the core, so their levels are left out of the gap.", "check_against_measurements": "This method missed its check: for six elements, differences between mean shifts were 0.32 V off, where 0.25 was allowed and predicting no change gives 0.44. That supports a large change's direction, and not its size. The other quantities are unchecked. Measured with Dy alone, in other stacks: about −0.25 V from a 1 nm cap, of which an unknown share reached the interface (Van Elshocht et al., Journal of Vacuum Science and Technology B 27, 209, 2009). No measured shift was compared for Na.", "limits": "There is no silicon channel, gate metal or fixed charge, and the layer was put at the interface by hand. The potentials have no explicit long-range electrostatics. PET-MAD's energies favour large dipoles more than r²SCAN's do, so it probably exaggerates differences between layers. The slab's free faces can set its gap. The melt's height is fixed by an assumed volume for each oxide, which the added thickness mostly repeats.", "note": "This is one small glass. Its step scatters from glass to glass by 0.6 to 1.2 V, depending on the layer, so only the mean of many is a prediction. A state's shares are as our DFT code divides it among the atoms, and another division would give other shares.", "caution": "Some of these results are doubtful; see the notes after them.", "zero_of_the_shifts": "The blank only adds HfO₂ to HfO₂, which should shift nothing, yet its vacuum step lies 0.26 ± 0.05 V from that of the stack with no layer, for an unknown cause. So the zero of these shifts is unsure by about that much, and those from the blank were mostly more negative than the measured ones.", "threshold_shift_of_all_cells_V": {"mean": -1.34, "standard_error": 0.082, "cells": 127, "mean_from_the_stack_with_no_layer": -1.087}, "r2SCAN": {"vacuum_step_hafnia_less_silica_eV": -0.18, "slab_gap_eV": 4.132, "highest_filled_state_shares": {"Si": 0.01, "O": 0.95, "Hf": 0.03, "Na": 0.01, "Dy": 0.0}, "lowest_empty_state_shares": {"Si": 0.24, "O": 0.67, "Hf": 0.01, "Na": 0.07, "Dy": 0.01}, "threshold_shift_V": -2.221, "largest_force_left_eV_per_angstrom": 0.106, "dopants": {"Dy": {"effective_coordination_number": 5.44, "oxygen_bond_angstrom": 2.293, "share_of_its_oxygens_on_Si": 0.83, "share_of_its_oxygens_on_Hf": 0.42}, "Na": {"effective_coordination_number": 3.91, "oxygen_bond_angstrom": 2.32, "share_of_its_oxygens_on_Si": 0.54, "share_of_its_oxygens_on_Hf": 0.58}}, "Si_O_Si_bridges": 43, "oxygens_on_one_Si": 11, "O_O_bonds": 0}, "structure_from_the_learned_potentials": {"cell_angstrom": [10.5, 10.5, 28.0], "elements": "Si O O O O O Si Si Si O O Si O O O O Si O Si O O Si Si O O O Si O O Si O O Si Si O Si O Si O O Si Si Si O O O O O Si O O O O O O O O O Si O O O Si O Si O Si O O O Si O Hf Hf Hf O O O O O O O O O O O O Hf Hf Hf O O Hf Hf Hf O Hf Hf O Hf Hf O O O O O Hf O O O Hf Hf O Hf O O O Hf O Hf O O O O O O O O Hf O O O O O O Hf Hf Hf O Hf O O O O Na O O O Dy Na O Na O Na Na O Dy Na", "tags": "11100010111010010101100000010100011110001100100101010010101101101001010122221122211221111112112221212121112211112111221221111222221221212221112211111111111111", "positions_angstrom": [[0.459, 4.807, 10.173], [9.361, 4.936, 9.528], [6.613, 8.634, 9.306], [1.648, 9.165, 5.414], [3.771, 7.743, 5.036], [7.476, 1.032, 5.676], [6.21, 3.005, 12.581], [8.667, 5.42, 8.09], [4.145, 9.702, 15.324], [1.586, 1.491, 12.589], [4.295, 4.572, 10.44], [5.131, 8.196, 5.823], [9.637, 0.637, 12.27], [7.151, 5.95, 7.97], [3.136, 3.356, 6.979], [3.686, 6.328, 12.539], [9.757, 3.975, 6.067], [3.28, 0.555, 15.226], [4.71, 3.02, 6.951], [3.086, 2.294, 10.432], [1.627, 4.483, 9.028], [0.182, 9.459, 6.03], [2.316, 7.725, 5.732], [6.136, 0.165, 7.699], [9.752, 8.157, 5.692], [8.655, 4.036, 7.256], [6.038, 0.501, 6.139], [5.083, 10.256, 10.1], [9.465, 2.635, 5.262], [1.981, 2.704, 11.606], [4.958, 1.707, 6.013], [1.26, 6.576, 5.313], [10.224, 6.617, 5.877], [5.224, 8.616, 10.215], [5.874, 2.013, 13.797], [4.534, 2.991, 10.046], [5.396, 4.428, 12.825], [5.891, 5.716, 6.981], [1.317, 1.88, 8.28], [0.708, 3.971, 6.784], [6.486, 10.285, 9.198], [4.021, 4.877, 12.033], [0.189, 0.71, 8.439], [9.818, 6.382, 7.449], [7.811, 3.012, 12.511], [0.458, 9.828, 7.605], [9.933, 0.17, 5.314], [5.721, 2.514, 11.046], [9.016, 1.282, 6.03], [0.586, 3.365, 11.018], [6.062, 6.858, 5.807], [10.267, 0.18, 9.921], [9.345, 1.273, 7.651], [4.539, 5.926, 7.872], [3.918, 7.773, 9.715], [2.402, 7.455, 7.342], [8.728, 8.758, 11.078], [9.585, 5.311, 5.139], [0.443, 0.593, 13.367], [2.785, 3.846, 12.496], [4.741, 8.423, 7.393], [7.372, 10.304, 12.258], [8.907, 10.428, 10.963], [5.104, 2.772, 8.495], [7.379, 8.698, 12.095], [5.697, 9.625, 5.316], [1.774, 3.389, 7.85], [0.77, 6.071, 11.032], [5.662, 4.224, 6.381], [7.811, 7.8, 17.284], [3.788, 7.325, 8.149], [7.773, 0.541, 9.863], [4.418, 4.586, 22.524], [7.918, 9.838, 22.543], [6.168, 1.922, 21.428], [7.918, 0.806, 21.15], [4.235, 1.965, 17.194], [9.788, 7.642, 15.16], [6.17, 8.544, 22.912], [4.419, 3.333, 20.94], [7.922, 8.588, 20.957], [2.965, 4.463, 18.529], [4.367, 6.923, 17.471], [6.166, 5.733, 22.957], [6.165, 0.487, 22.964], [10.204, 1.354, 14.621], [2.017, 6.373, 15.507], [1.195, 8.288, 15.351], [4.455, 3.141, 18.758], [4.398, 8.564, 18.764], [6.191, 7.276, 19.304], [4.418, 0.806, 21.142], [9.822, 0.846, 16.701], [2.35, 6.13, 17.52], [4.418, 9.84, 22.54], [0.918, 0.807, 21.143], [0.918, 4.587, 22.53], [7.897, 8.89, 18.939], [4.42, 8.585, 20.956], [7.888, 3.241, 18.648], [7.916, 4.586, 22.528], [0.988, 7.667, 17.344], [2.668, 0.49, 22.96], [2.583, 7.357, 19.305], [8.032, 5.104, 18.136], [9.523, 10.098, 18.38], [2.67, 7.176, 21.437], [9.664, 3.294, 22.903], [9.66, 7.657, 19.389], [0.664, 4.965, 17.846], [6.346, 6.15, 17.526], [0.778, 8.882, 18.858], [9.671, 8.546, 22.913], [1.058, 3.333, 18.79], [1.029, 9.996, 16.596], [2.654, 2.021, 19.286], [7.919, 6.061, 21.144], [9.667, 1.924, 21.432], [4.151, 9.604, 16.976], [9.67, 7.177, 21.438], [2.67, 5.734, 22.958], [0.987, 1.987, 17.232], [9.696, 2.513, 19.284], [6.132, 9.759, 18.784], [5.703, 4.285, 17.733], [2.669, 3.294, 22.895], [0.913, 3.334, 20.946], [9.669, 0.489, 22.964], [2.668, 1.923, 21.426], [7.918, 3.334, 20.943], [6.461, 6.618, 15.521], [9.668, 5.734, 22.958], [0.92, 6.059, 21.144], [3.295, 8.461, 14.679], [0.918, 8.584, 20.956], [7.944, 8.239, 15.336], [0.918, 9.841, 22.539], [6.169, 7.176, 21.436], [6.167, 3.292, 22.897], [2.677, 0.712, 17.342], [6.249, 2.198, 19.319], [2.599, 9.887, 18.896], [4.419, 6.059, 21.139], [2.668, 8.546, 22.91], [9.629, 6.368, 17.386], [0.846, 9.592, 13.702], [8.265, 2.108, 16.989], [7.513, 7.767, 13.367], [7.938, 1.207, 13.906], [6.204, 0.777, 17.15], [5.831, 8.152, 11.658], [8.239, 2.962, 10.315], [5.657, 9.373, 14.783], [4.055, 2.588, 14.941], [1.485, 5.831, 13.223], [8.335, 10.201, 15.602], [5.094, 7.294, 13.948], [0.287, 8.041, 10.233]]}, "structure_after_r2SCAN": {"cell_angstrom": [10.5, 10.5, 28.0], "elements": "Si O O O O O Si Si Si O O Si O O O O Si O Si O O Si Si O O O Si O O Si O O Si Si O Si O Si O O Si Si Si O O O O O Si O O O O O O O O O Si O O O Si O Si O Si O O O Si O Hf Hf Hf O O O O O O O O O O O O Hf Hf Hf O O Hf Hf Hf O Hf Hf O Hf Hf O O O O O Hf O O O Hf Hf O Hf O O O Hf O Hf O O O O O O O O Hf O O O O O O Hf Hf Hf O Hf O O O O Na O O O Dy Na O Na O Na Na O Dy Na", "tags": "11100010111010010101100000010100011110001100100101010010101101101001010122221122211221111112112221212121112211112111221221111222221221212221112211111111111111", "positions_angstrom": [[0.483, 4.827, 10.17], [9.396, 4.945, 9.521], [6.61, 8.624, 9.29], [1.648, 9.165, 5.414], [3.771, 7.743, 5.036], [7.476, 1.032, 5.676], [6.256, 2.854, 12.557], [8.667, 5.42, 8.09], [4.326, 9.867, 15.017], [1.634, 1.4, 12.4], [4.388, 4.538, 10.452], [5.131, 8.196, 5.823], [9.646, 0.537, 12.229], [7.151, 5.95, 7.97], [3.136, 3.356, 6.979], [3.809, 6.276, 12.528], [9.757, 3.975, 6.067], [3.396, 0.676, 14.975], [4.71, 3.02, 6.951], [3.098, 2.299, 10.329], [1.64, 4.515, 9.012], [0.182, 9.459, 6.03], [2.316, 7.725, 5.732], [6.136, 0.165, 7.699], [9.752, 8.157, 5.692], [8.655, 4.036, 7.256], [6.038, 0.501, 6.139], [5.074, 10.229, 10.096], [9.465, 2.635, 5.262], [2.001, 2.677, 11.503], [4.958, 1.707, 6.013], [1.26, 6.576, 5.313], [10.224, 6.617, 5.877], [5.224, 8.592, 10.208], [5.953, 1.862, 13.783], [4.577, 2.963, 10.041], [5.393, 4.243, 12.862], [5.891, 5.716, 6.981], [1.317, 1.88, 8.28], [0.708, 3.971, 6.784], [6.477, 10.278, 9.193], [4.077, 4.813, 12.042], [0.189, 0.71, 8.439], [9.818, 6.382, 7.449], [7.857, 2.86, 12.482], [0.458, 9.828, 7.605], [9.933, 0.17, 5.314], [5.708, 2.394, 11.042], [9.016, 1.282, 6.03], [0.584, 3.325, 10.939], [6.062, 6.858, 5.807], [10.265, 0.269, 9.923], [9.345, 1.273, 7.651], [4.539, 5.926, 7.872], [3.921, 7.756, 9.715], [2.402, 7.455, 7.342], [8.794, 8.707, 10.944], [9.585, 5.311, 5.139], [0.522, 0.506, 13.203], [2.786, 3.804, 12.428], [4.741, 8.423, 7.393], [7.418, 10.224, 12.11], [8.9, 10.387, 10.893], [5.104, 2.772, 8.495], [7.443, 8.616, 11.95], [5.697, 9.625, 5.316], [1.774, 3.389, 7.85], [0.796, 5.979, 11.164], [5.662, 4.224, 6.381], [8.21, 7.604, 17.028], [3.788, 7.325, 8.149], [7.784, 0.528, 9.797], [4.69, 4.563, 22.249], [8.19, 9.815, 22.268], [6.44, 1.898, 21.153], [8.19, 0.783, 20.875], [4.439, 1.994, 16.954], [10.218, 7.288, 14.712], [6.441, 8.521, 22.637], [4.691, 3.31, 20.665], [8.193, 8.565, 20.682], [3.129, 4.5, 18.542], [4.625, 7.036, 17.17], [6.438, 5.71, 22.682], [6.436, 0.464, 22.689], [10.366, 1.271, 14.478], [2.507, 6.357, 15.283], [1.503, 8.176, 15.136], [4.669, 3.193, 18.494], [4.669, 8.614, 18.471], [6.476, 7.233, 19.022], [4.69, 0.782, 20.867], [10.078, 0.702, 16.485], [2.668, 6.071, 17.312], [4.689, 9.817, 22.264], [1.189, 0.784, 20.868], [1.19, 4.564, 22.255], [8.176, 8.764, 18.652], [4.692, 8.562, 20.681], [8.192, 3.052, 18.388], [8.188, 4.562, 22.253], [1.208, 7.502, 17.077], [2.94, 0.467, 22.685], [2.83, 7.338, 19.021], [8.133, 4.883, 17.816], [9.791, 9.989, 18.164], [2.941, 7.153, 21.162], [9.936, 3.271, 22.628], [9.951, 7.559, 19.125], [1.011, 4.786, 17.339], [6.551, 6.113, 17.249], [1.072, 8.783, 18.578], [9.943, 8.523, 22.638], [1.331, 3.288, 18.52], [1.284, 9.86, 16.392], [2.906, 1.988, 18.995], [8.19, 6.038, 20.869], [9.939, 1.901, 21.157], [4.416, 9.708, 16.672], [9.941, 7.154, 21.163], [2.942, 5.711, 22.682], [1.189, 1.893, 16.995], [9.986, 2.419, 19.009], [6.436, 9.703, 18.463], [5.57, 4.42, 17.258], [2.941, 3.271, 22.62], [1.185, 3.311, 20.671], [9.941, 0.466, 22.689], [2.94, 1.9, 21.151], [8.189, 3.311, 20.668], [6.726, 6.585, 15.282], [9.94, 5.711, 22.683], [1.191, 6.036, 20.869], [3.451, 8.61, 14.429], [1.19, 8.561, 20.681], [8.406, 7.941, 15.069], [1.19, 9.818, 22.264], [6.44, 7.153, 21.161], [6.438, 3.269, 22.622], [2.908, 0.716, 17.107], [6.468, 2.238, 19.005], [2.877, 9.842, 18.631], [4.691, 6.036, 20.864], [2.94, 8.523, 22.635], [9.888, 6.137, 17.346], [0.956, 9.482, 13.445], [8.437, 1.884, 16.706], [7.696, 7.665, 13.176], [7.96, 1.004, 13.88], [6.331, 0.76, 16.922], [5.865, 8.086, 11.62], [8.616, 2.875, 10.412], [5.802, 9.509, 14.438], [4.226, 2.767, 14.828], [1.357, 5.468, 13.418], [8.709, 9.891, 15.347], [5.187, 7.314, 13.901], [0.481, 8.063, 11.595]]}, "notes_on_the_results": {"known_limit": "Where our DFT code holds a lanthanide's 4f shell in the core, it uses pslibrary's PAW files with an added f projector. That projector was set by agreement with VASP, so a repeat in VASP isn't wholly independent. "}, "run_times": ["melt and quench of 2 cells with the learned potential PET-MAD, 64 runs (158 atoms): 2,603 to 5,170 s each on 4 vCPUs (AMD EPYC, Intel Xeon).", "r²SCAN relaxation in our DFT code, 127 runs (158 atoms): 119 to 779 s each on 16 vCPUs (AMD EPYC, Intel Xeon).", "HSE06 single point in our DFT code, 4 runs (158 atoms): 431 to 1,361 s each on 16 vCPUs (AMD EPYC, Intel Xeon)."]}